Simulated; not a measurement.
{"formula": "CaYNi2As2", "space_group": "P-3m1", "property": "plasma frequency and Fermi velocity", "method": {"name": "r²SCAN", "program": "The DFT code and BoltzTraP2 26.3.1", "known_error": "In our tests on 28 metals, its plasma frequencies missed the measured ones by 13% in the median and were mostly too high, most of all in the magnets Fe and FeSn, at 1.7 and 2.6 times the measured."}, "notes": ["BoltzTraP2 interpolated the bands from 572 irreducible k-points. The sums over the Fermi surface are at 300 K, without spin–orbit coupling. The plasma frequency is Drude's, unscreened. All electrons are taken to have one mean free path λ, which isn't calculated. Correlations that make electrons heavier are left out."], "structure": {"cell": {"a": 4.009, "c": 8.059}, "sites": [["Ca", "1a", 0, 0, 0], ["Y", "1b", 0, 0, 0.5], ["Ni", "2d", "1/3", "2/3", 0.2641], ["As", "2d", "1/3", "2/3", 0.7451]], "relaxed_in": "r²SCAN", "starting_structure": "a calculated one from the Alexandria database"}, "values": {"plasma_frequency_eV": 3.52, "rms_fermi_velocity_1e5_m_per_s": 5.82, "resistivity_times_mean_free_path_1e-16_ohm_m2": 23.7, "lowest_plasma_frequency_eV": 0.53, "highest_plasma_frequency_eV": 4.3, "resistivity_times_mean_free_path_along_best_axis_1e-16_ohm_m2": 16.0, "resistivity_times_mean_free_path_along_worst_axis_1e-16_ohm_m2": 807}, "ground_state": {"method": "r²SCAN", "program": "dft", "energy_above_hull_meV_per_atom": 5, "magnetic_order": "none"}, "notes_on_the_results": {"notes": ["The plasma frequency is 4.30 eV in the ab plane and 0.53 along c, with a root mean square of 3.52. On their own k-mesh, these sums have 0.26 states per eV and atom at the Fermi level.", "The resistivity times λ is 16.0 × 10⁻¹⁶ Ω m² in the ab plane and 807 along c, with a harmonic mean of 23.7."]}, "run_times": {"this_property": ["r²SCAN single point with band energies, 2 runs (6 atoms, 450 k-points): 12 s (bands at 98 k-points) and 19 s (bands at 213 k-points) on 4 vCPUs (AMD EPYC).", "r²SCAN single point with band energies, 3 runs (6 atoms, 450 k-points): from 10 s (bands at 320 k-points) to 16 s (bands at 572 k-points) on 16 vCPUs (AMD EPYC), summing to 38 s.", "BoltzTraP2, band interpolation and Boltzmann transport, 3 runs (6 atoms, 5 bands): from 5 s (98 irreducible k-points) to 5 s (572 irreducible k-points) on 4 vCPUs (AMD EPYC), summing to 15 s.", "Together these used 13 vCPU-minutes."]}}